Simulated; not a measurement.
{"formula": "La2Mg4CoCu", "space_group": "Amm2", "property": "plasma frequency and Fermi velocity", "method": {"name": "r²SCAN", "program": "The DFT code and BoltzTraP2 26.3.1", "known_error": "In our tests on 28 metals, its plasma frequencies missed the measured ones by 13% in the median and were mostly too high, most of all in the magnets Fe and FeSn, at 1.7 and 2.6 times the measured."}, "notes": ["BoltzTraP2 interpolated the bands from 3304 irreducible k-points. The sums over the Fermi surface are at 300 K, without spin–orbit coupling. The plasma frequency is Drude's, unscreened. All electrons are taken to have one mean free path λ, which isn't calculated. Correlations that make electrons heavier are left out.", "These are the figures of the magnetic order that is given, and can change much with that order.", "The remaining notes are on the crystal's structure and ground state.", "r²SCAN puts the magnetic metals Cr, Fe and Co too low in energy beside many of their compounds, so one that has been made can seem unstable, most of all where that element is among its competing phases."], "caution": "The crystal's structure or ground state is in some doubt; see the notes after the results.", "structure": {"cell": {"a": 8.03, "b": 4.525, "c": 10.111}, "sites": [["La", "2a", 0, 0, 0], ["La", "2b", 0.5, 0, 0.0912], ["Mg", "4c", 0.1925, 0, 0.6964], ["Mg", "4c", 0.2983, 0, 0.3784], ["Co", "2a", 0, 0, 0.2247], ["Cu", "2b", 0.5, 0, 0.8067]], "relaxed_in": "r²SCAN", "starting_structure": "a calculated one from the Open Quantum Materials Database"}, "values": {"plasma_frequency_eV": 2.25, "rms_fermi_velocity_1e5_m_per_s": 2.92, "resistivity_times_mean_free_path_1e-16_ohm_m2": 31.0, "lowest_plasma_frequency_eV": 1.75, "highest_plasma_frequency_eV": 2.46, "resistivity_times_mean_free_path_along_best_axis_1e-16_ohm_m2": 25.1, "resistivity_times_mean_free_path_along_worst_axis_1e-16_ohm_m2": 47.6}, "ground_state": {"method": "r²SCAN", "program": "dft", "energy_above_hull_meV_per_atom": 53, "magnetic_order": "antiferromagnetic"}, "notes_on_the_results": {"notes": ["The plasma frequency is 2.46 eV along b, 2.45 along a and 1.75 along c, with a root mean square of 2.25. On their own k-mesh, these sums have 0.52 states per eV and atom at the Fermi level.", "The resistivity times λ is 25.1 × 10⁻¹⁶ Ω m² along b, 28.0 along a and 47.6 along c, with a harmonic mean of 31.0.", "The remaining notes are on the crystal's structure and ground state.", "Only some starts reach its moments, and DFT often gives such a metal moments that the real one lacks, so this one's may not be real."]}, "run_times": {"this_property": ["r²SCAN single point with band energies, 16 runs (16 atoms, 288 k-points, spin-polarised): from 85 s (bands at 69 k-points) to 5.5 min (bands at 550 k-points) on 16 vCPUs (AMD EPYC), summing to 70 min.", "BoltzTraP2, band interpolation and Boltzmann transport, 4 runs (16 atoms, 16 bands): from 5 s (69 irreducible k-points) to 14 s (1,218 irreducible k-points) on 4 vCPUs (AMD EPYC), summing to 32 s.", "BoltzTraP2, band interpolation and Boltzmann transport (16 atoms, 16 bands, 3,304 irreducible k-points): 30 s on 32 vCPUs (AMD EPYC).", "Together these used 19 vCPU-hours."]}}